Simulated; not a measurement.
{"material": "amorphous SiO₂/largely crystalline HfO₂ with an oxide layer of 75% Yb and 25% Ti", "family": "dipole layers between amorphous silica and largely crystalline hafnia", "design": {"dopant": "Ti", "codopant": "Yb", "share": 75}, "added_cations_1e14_per_cm2": {"Ti": 1.81, "Yb": 5.44}, "method": "Learned potentials made this structure. NEP89 quenched the two films, and PET-MAD relaxed them, and then, with every mass set to 25 u, melted the middle of the stack at 5000 K, held it at 3200 K for 4.5 ps, cooled it to 1400 K in 9 ps and then to 100 K, and relaxed it. r²SCAN in VASP at 420 eV (PAW, Γ point, dipole correction) then relaxed it for up to 12 steps, towards 0.12 eV/Å. Atoms tagged 0 stayed where the potentials put them, and those tagged 2 moved as one body. A threshold shift is the vacuum step of a blank, which is the same stack with a layer of HfO₂, less this stack's. The learned potential is poor for open 4f shells, so it melted Lu in place of Yb, and only the DFT relaxation tells the two apart. There Yb is trivalent, with its 4f electrons held in the core, so their levels are left out of the gap. Our DFT code has no PAW file of Eu, Gd or Yb with 4f in the core, so VASP calculated these cells. The undoped ones are our DFT code's.", "check_against_measurements": "This method missed its check: for six elements, differences between mean shifts were 0.32 V off, where 0.25 was allowed and predicting no change gives 0.44. That supports a large change's direction, and not its size. The other quantities are unchecked. Measured with Ti alone, in other stacks: about +0.25 V for 1 nm of its oxide (Maeng et al., Applied Physics Letters 96, 082905, 2010). No measured shift was compared for Yb.", "limits": "There is no silicon channel, gate metal or fixed charge, and the layer was put at the interface by hand. The potentials have no explicit long-range electrostatics. PET-MAD's energies favour large dipoles more than r²SCAN's do, so it probably exaggerates differences between layers. The slab's free faces can set its gap. The melt's height is fixed by an assumed volume for each oxide, which the added thickness mostly repeats.", "note": "This is one small glass. Its step scatters from glass to glass by 0.6 to 1.2 V, depending on the layer, so only the mean of many is a prediction. A state's shares are of its weight inside VASP's PAW spheres, and another division would give other shares.", "zero_of_the_shifts": "The blank only adds HfO₂ to HfO₂, which should shift nothing, yet its vacuum step lies 0.26 ± 0.05 V from that of the stack with no layer, for an unknown cause. So the zero of these shifts is unsure by about that much, and those from the blank were mostly more negative than the measured ones. This layer's mean shift is negative from the blank and positive from the stack with no layer, so the calculation doesn't show which way it moves a threshold.", "threshold_shift_of_all_cells_V": {"mean": -0.137, "standard_error": 0.068, "cells": 126, "mean_from_the_stack_with_no_layer": 0.123}, "r2SCAN": {"vacuum_step_hafnia_less_silica_eV": -1.252, "slab_gap_eV": 3.263, "highest_filled_state_shares": {"O": 0.98, "Si": 0.01, "Hf": 0.0, "Yb": 0.01, "Ti": 0.0}, "lowest_empty_state_shares": {"O": 0.09, "Si": 0.0, "Hf": 0.04, "Yb": 0.01, "Ti": 0.86}, "threshold_shift_V": -0.166, "largest_force_left_eV_per_angstrom": 0.102, "dopants": {"Ti": {"effective_coordination_number": 4.87, "oxygen_bond_angstrom": 1.942, "share_of_its_oxygens_on_Si": 0.2, "share_of_its_oxygens_on_Hf": 0.9}, "Yb": {"effective_coordination_number": 4.97, "oxygen_bond_angstrom": 2.174, "share_of_its_oxygens_on_Si": 0.7, "share_of_its_oxygens_on_Hf": 0.48}}, "Si_O_Si_bridges": 39, "oxygens_on_one_Si": 19, "O_O_bonds": 0}, "structure_from_the_learned_potentials": {"cell_angstrom": [10.5, 10.5, 29.0], "elements": "O O O O O O Si O O O O O Si Si O O Si O O Si O O Si Si O O O Si O Si Si O O O O O Si O O O Si O O Si Si Si O Si Si Si Si Si O O Si Si O O O O O Si O O Si O O O O O O O Hf O Hf Hf O Hf Hf Hf O Hf O O O O O O O Hf Hf O Hf Hf O O O O Hf O O O Hf O O O O Hf O O O O O Hf O O O Hf Hf Hf O Hf O O O Hf Hf O O O O O O O O O O Hf Hf O O O Hf O O Yb O Yb O O O Yb Yb Ti O Yb O Ti O Yb O O O O O", "tags": "110111010000111101000011111101010110011010100010111110011111100110000001211121212222122121212111212211212112111221112111122221221122122221211122111111111111111111111", "positions_angstrom": [[7.768, 2.509, 9.11], [2.129, 7.058, 16.522], [5.738, 10.232, 6.242], [1.824, 4.92, 11.513], [6.83, 1.18, 14.113], [3.386, 4.075, 14.65], [6.43, 6.566, 7.47], [2.177, 7.822, 11.518], [1.25, 0.537, 7.355], [0.655, 1.933, 5.234], [3.642, 8.702, 6.68], [6.142, 5.999, 8.992], [3.281, 8.113, 16.919], [5.231, 6.821, 10.148], [10.06, 1.33, 9.041], [6.194, 10.101, 12.43], [0.728, 7.141, 7.871], [2.272, 1.772, 9.433], [9.621, 7.134, 5.324], [8.644, 1.46, 8.209], [10.139, 5.967, 7.628], [3.02, 0.403, 5.562], [2.65, 6.274, 11.716], [7.49, 0.565, 12.752], [10.384, 5.479, 14.366], [7.66, 1.519, 11.491], [10.473, 9.187, 11.224], [8.925, 5.135, 14.887], [0.461, 9.756, 5.129], [4.863, 9.566, 11.637], [0.999, 1.764, 8.391], [4.021, 5.869, 10.909], [2.16, 6.698, 7.218], [0.81, 7.376, 9.456], [5.532, 3.424, 15.649], [4.944, 6.432, 6.755], [1.363, 0.512, 5.738], [5.511, 2.842, 10.476], [8.901, 10.332, 13.014], [7.773, 0.113, 7.983], [3.177, 0.369, 9.475], [8.379, 9.39, 5.812], [7.626, 4.056, 11.445], [7.14, 9.61, 6.869], [4.124, 10.233, 6.619], [3.674, 7.267, 7.39], [9.152, 1.213, 16.507], [10.28, 2.947, 6.219], [1.224, 8.583, 10.415], [10.405, 9.771, 12.763], [1.972, 1.505, 13.512], [7.108, 2.756, 10.577], [7.76, 5.496, 13.715], [0.056, 8.493, 7.275], [9.87, 8.713, 5.822], [4.925, 4.576, 14.676], [0.931, 2.395, 14.453], [2.086, 9.683, 9.623], [2.507, 2.603, 12.469], [8.866, 3.571, 15.359], [5.457, 4.415, 13.055], [9.252, 5.818, 6.272], [8.962, 2.128, 6.757], [5.298, 8.382, 10.692], [6.862, 5.15, 12.377], [9.746, 4.379, 5.628], [3.961, 7.389, 8.986], [6.796, 8.162, 7.533], [7.65, 5.815, 6.677], [4.055, 0.388, 8.113], [0.745, 3.134, 7.535], [4.139, 0.266, 10.78], [5.245, 6.745, 22.341], [5.319, 1.801, 20.153], [5.421, 0.629, 18.421], [8.659, 5.828, 18.436], [5.244, 2.861, 23.814], [7.02, 8.492, 19.715], [3.495, 4.157, 23.444], [1.689, 0.514, 18.593], [1.745, 2.862, 23.816], [6.996, 9.408, 23.442], [10.495, 0.378, 22.056], [6.995, 2.907, 21.86], [7.1, 9.947, 18.164], [5.248, 8.113, 23.812], [5.245, 0.053, 23.866], [3.644, 4.791, 18.215], [3.493, 2.906, 21.859], [1.473, 5.423, 17.853], [3.495, 9.408, 23.442], [6.757, 4.721, 18.269], [6.993, 4.157, 23.444], [10.379, 3.288, 19.789], [2.98, 9.404, 17.915], [1.639, 4.325, 19.656], [3.495, 0.379, 22.052], [5.154, 9.57, 19.741], [8.743, 6.743, 22.342], [10.498, 8.158, 21.856], [1.796, 9.58, 20.096], [8.706, 1.793, 20.157], [10.495, 9.405, 23.443], [1.8, 1.821, 20.23], [3.496, 5.63, 22.055], [8.777, 9.511, 19.978], [5.171, 4.348, 20.131], [1.745, 6.743, 22.34], [8.642, 4.374, 19.998], [6.959, 7.194, 18.148], [7.008, 1.982, 18.143], [8.746, 8.112, 23.813], [8.745, 0.054, 23.871], [6.936, 3.243, 19.779], [10.444, 6.91, 18.263], [1.868, 7.031, 20.063], [10.496, 2.905, 21.862], [8.843, 0.516, 18.506], [0.062, 8.343, 19.713], [3.414, 3.248, 19.755], [8.676, 7.023, 20.154], [5.246, 1.494, 22.341], [3.496, 8.156, 21.857], [1.745, 5.303, 23.867], [5.245, 5.303, 23.869], [5.183, 10.21, 14.606], [1.745, 1.493, 22.344], [8.746, 2.863, 23.817], [6.588, 9.035, 15.073], [3.534, 1.794, 18.282], [8.741, 5.303, 23.87], [6.994, 5.629, 22.054], [5.159, 0.794, 16.374], [6.999, 8.158, 21.856], [1.745, 8.112, 23.811], [6.998, 0.381, 22.054], [1.746, 0.053, 23.869], [3.447, 8.344, 19.79], [10.494, 4.157, 23.446], [3.856, 8.769, 15.563], [5.226, 6.972, 20.217], [0.081, 1.9, 18.372], [8.747, 1.495, 22.345], [10.493, 5.63, 22.056], [3.261, 0.997, 14.383], [7.296, 2.244, 15.904], [0.408, 8.722, 13.845], [1.514, 4.437, 13.675], [6.351, 6.348, 11.467], [1.565, 3.784, 16.64], [2.831, 6.286, 13.337], [6.696, 7.232, 15.982], [2.392, 8.186, 14.041], [0.225, 2.294, 16.325], [1.076, 0.42, 12.738], [3.426, 2.41, 16.105], [4.272, 7.35, 17.973], [5.222, 5.689, 18.77], [1.571, 1.099, 16.557], [3.913, 3.672, 11.405], [5.21, 6.027, 15.264], [0.03, 9.832, 18.26], [10.121, 4.445, 18.018], [8.458, 6.045, 16.193], [4.005, 9.253, 12.992]]}, "structure_after_r2SCAN": {"cell_angstrom": [10.5, 10.5, 29.0], "elements": "O O O O O O Si O O O O O Si Si O O Si O O Si O O Si Si O O O Si O Si Si O O O O O Si O O O Si O O Si Si Si O Si Si Si Si Si O O Si Si O O O O O Si O O Si O O O O O O O Hf O Hf Hf O Hf Hf Hf O Hf O O O O O O O Hf Hf O Hf Hf O O O O Hf O O O Hf O O O O Hf O O O O O Hf O O O Hf Hf Hf O Hf O O O Hf Hf O O O O O O O O O O Hf Hf O O O Hf O O Yb O Yb O O O Yb Yb Ti O Yb O Ti O Yb O O O O O", "tags": "110111010000111101000011111101010110011010100010111110011111100110000001211121212222122121212111212211212112111221112111122221221122122221211122111111111111111111111", "positions_angstrom": [[7.774, 2.532, 9.077], [2.115, 7.033, 16.348], [5.738, 10.232, 6.242], [1.8, 4.909, 11.394], [6.814, 1.173, 14.037], [3.346, 4.02, 14.499], [6.43, 6.566, 7.47], [2.165, 7.822, 11.49], [1.25, 0.537, 7.355], [0.655, 1.933, 5.234], [3.642, 8.702, 6.68], [6.142, 5.999, 8.992], [3.243, 8.113, 16.766], [5.231, 6.825, 10.138], [10.062, 1.331, 9.043], [6.209, 10.092, 12.361], [0.728, 7.141, 7.871], [2.29, 1.794, 9.415], [9.621, 7.134, 5.324], [8.644, 1.46, 8.209], [10.139, 5.967, 7.628], [3.02, 0.403, 5.562], [2.627, 6.258, 11.656], [7.491, 0.563, 12.691], [10.342, 5.422, 14.161], [7.661, 1.529, 11.439], [10.424, 9.169, 11.164], [8.915, 5.102, 14.769], [0.461, 9.756, 5.129], [4.879, 9.557, 11.582], [0.999, 1.764, 8.391], [4.013, 5.857, 10.874], [2.16, 6.698, 7.218], [0.821, 7.364, 9.447], [5.505, 3.427, 15.522], [4.944, 6.432, 6.755], [1.363, 0.512, 5.738], [5.502, 2.832, 10.417], [8.91, 10.35, 12.966], [7.773, 0.113, 7.983], [3.174, 0.37, 9.467], [8.379, 9.39, 5.812], [7.602, 4.072, 11.39], [7.14, 9.61, 6.869], [4.124, 10.233, 6.619], [3.674, 7.267, 7.39], [9.135, 1.205, 16.374], [10.28, 2.947, 6.219], [1.206, 8.588, 10.394], [10.358, 9.669, 12.729], [1.988, 1.43, 13.393], [7.099, 2.764, 10.534], [7.68, 5.499, 13.682], [0.056, 8.493, 7.275], [9.87, 8.713, 5.822], [4.872, 4.562, 14.543], [0.906, 2.32, 14.288], [2.064, 9.703, 9.617], [2.432, 2.518, 12.293], [8.841, 3.544, 15.234], [5.408, 4.387, 12.94], [9.252, 5.818, 6.272], [8.962, 2.128, 6.757], [5.334, 8.405, 10.611], [6.807, 5.144, 12.32], [9.746, 4.379, 5.628], [3.961, 7.389, 8.986], [6.796, 8.162, 7.533], [7.65, 5.815, 6.677], [4.055, 0.388, 8.113], [0.745, 3.134, 7.535], [4.139, 0.276, 10.762], [5.253, 6.86, 22.155], [5.321, 1.893, 19.995], [5.433, 0.7, 18.293], [8.682, 5.894, 18.281], [5.252, 2.976, 23.629], [7.024, 8.55, 19.523], [3.502, 4.272, 23.259], [1.685, 0.557, 18.446], [1.753, 2.977, 23.631], [7.004, 9.524, 23.256], [10.503, 0.494, 21.87], [7.002, 3.023, 21.674], [7.107, 10.033, 18.051], [5.255, 8.229, 23.626], [5.252, 0.169, 23.681], [3.635, 4.798, 18.026], [3.501, 3.022, 21.674], [1.462, 5.416, 17.648], [3.503, 9.523, 23.256], [6.758, 4.796, 18.106], [7.0, 4.273, 23.259], [10.38, 3.352, 19.606], [2.877, 9.376, 17.763], [1.639, 4.385, 19.455], [3.503, 0.495, 21.867], [5.127, 9.627, 19.54], [8.751, 6.859, 22.157], [10.506, 8.273, 21.67], [1.804, 9.664, 19.949], [8.718, 1.88, 19.994], [10.503, 9.52, 23.258], [1.8, 1.912, 20.06], [3.504, 5.745, 21.87], [8.784, 9.573, 19.819], [5.161, 4.414, 19.963], [1.752, 6.859, 22.154], [8.646, 4.449, 19.823], [7.014, 7.279, 17.942], [7.008, 2.055, 18.005], [8.753, 8.228, 23.628], [8.752, 0.17, 23.686], [6.943, 3.334, 19.612], [10.478, 6.936, 18.142], [1.874, 7.119, 19.949], [10.504, 3.02, 21.677], [8.857, 0.563, 18.377], [0.069, 8.404, 19.55], [3.41, 3.306, 19.581], [8.672, 7.108, 19.983], [5.254, 1.61, 22.156], [3.504, 8.272, 21.672], [1.752, 5.418, 23.682], [5.252, 5.419, 23.683], [5.166, 10.196, 14.512], [1.753, 1.609, 22.158], [8.754, 2.978, 23.631], [6.548, 9.007, 14.976], [3.533, 1.82, 18.144], [8.749, 5.418, 23.685], [7.001, 5.745, 21.869], [5.158, 0.804, 16.264], [7.006, 8.273, 21.671], [1.752, 8.227, 23.625], [7.005, 0.497, 21.868], [1.754, 0.168, 23.684], [3.436, 8.408, 19.62], [10.502, 4.273, 23.26], [3.793, 8.807, 15.424], [5.255, 7.056, 20.038], [0.085, 1.936, 18.214], [8.755, 1.61, 22.16], [10.5, 5.745, 21.871], [3.313, 1.021, 14.254], [7.265, 2.248, 15.801], [0.271, 8.544, 13.767], [1.472, 4.366, 13.525], [6.33, 6.384, 11.454], [1.53, 3.767, 16.456], [2.74, 6.255, 13.279], [6.732, 7.162, 15.768], [2.313, 8.188, 13.92], [0.212, 2.262, 16.155], [1.177, 0.18, 12.782], [3.428, 2.395, 15.969], [4.254, 7.379, 17.816], [5.203, 5.738, 18.598], [1.588, 1.081, 16.414], [3.806, 3.609, 11.194], [5.149, 6.02, 15.124], [0.033, 9.885, 18.125], [10.117, 4.49, 17.858], [8.516, 6.023, 16.08], [4.021, 9.209, 12.916]]}, "run_times": ["melt and quench of 2 cells with the learned potential PET-MAD, 64 runs (165 atoms): 2,220 to 6,643 s each on 4 vCPUs (AMD EPYC, Intel Xeon).", "r²SCAN relaxation in VASP, 127 runs (165 atoms): 1,233 to 15,288 s each on 16 vCPUs (AMD EPYC, Intel Xeon).", "HSE06 single point in VASP, 4 runs (165 atoms): 1,239 to 1,842 s each on 16 vCPUs (AMD EPYC, Intel Xeon)."]}